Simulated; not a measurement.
{"formula": "BaSr(SeO3)2", "space_group": "R-3", "property": "effective masses", "method": {"name": "r²SCAN without spin–orbit coupling or phonons, as the bare bands' conductivity masses, averaged over each edge's carriers at 300 K", "program": "The DFT code and BoltzTraP2 26.3.1", "known_error": "In our tests against HSE06 with spin–orbit coupling, r²SCAN's mean masses were 8% off for the electrons of 12 semiconductors and 13% off for the holes of nine, which were mostly too light."}, "notes": ["A carrier's mass is the harmonic mean over directions.", "The distance to the next band is the least at one k-point, among the states within 0.1 eV of the edge.", "Coordinates of k are in the reciprocal axes of the conventional cell.", "The remaining notes are on the crystal's structure and ground state.", "The gap in r²SCAN is typically 20 to 30% too narrow, by our tests."], "structure": {"cell": {"a": 5.862, "c": 18.12}, "sites": [["Ba", "3a", 0, 0, 0], ["Sr", "3b", 0, 0, 0.5], ["Se", "6c", 0, 0, 0.2084], ["O", "18f", 0.034, 0.2795, 0.2475]], "relaxed_in": "r²SCAN", "starting_structure": "a calculated one from the Alexandria database"}, "values": {"electron_mass_mₑ": 2.4, "electron_masses_by_direction_mₑ": {"in the ab plane": 1.9, "along c": 5.4}, "electron_density_of_states_mass_mₑ": 7.8, "effective_density_of_conduction_states_at_300_K_per_cm3": 5.5e+20, "conduction_bottom_at": "near k = (0.54, −0.29, 0.91)", "distance_to_the_next_conduction_band_eV": 0.37, "hole_mass_mₑ": 2.5, "hole_masses_by_direction_mₑ": {"in the ab plane": 5.4, "along c": 1.2}, "hole_density_of_states_mass_mₑ": 3.3, "effective_density_of_valence_states_at_300_K_per_cm3": 1.5e+20, "valence_top_at": "zone-boundary point k = (0, 0, 1.5)", "distance_to_the_next_valence_band_eV": 0.61}, "ground_state": {"method": "r²SCAN", "program": "dft", "energy_above_hull_meV_per_atom": 95, "magnetic_order": "none"}, "run_times": {"this_property": ["r²SCAN single point with band energies, 2 runs (10 atoms, 4×4×4 k-mesh): 6 s (bands at 1 k-point) and 17 s (bands at 56 k-points) on 4 vCPUs (AMD EPYC).", "r²SCAN single point with band energies, 4 runs (10 atoms, 4×4×4 k-mesh): from 8 s (bands at 268 k-points) to 11 s (bands at 320 k-points) on 16 vCPUs (AMD EPYC), summing to 37 s.", "BoltzTraP2, band interpolation and Boltzmann transport (10 atoms, 4 bands, 565 irreducible k-points): 7 s on 4 vCPUs (AMD EPYC).", "Together these used 12 vCPU-minutes."]}}